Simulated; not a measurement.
{"material": "amorphous SiO₂/largely crystalline HfO₂ with an oxide layer of 50% Ac and 50% Tl, at 3.6×10¹⁴ cations/cm²", "family": "thinner and thicker dipole layers between amorphous silica and largely crystalline hafnia", "design": {"dopant": "Ac", "codopant": "Tl", "share": 50, "cations": 4}, "added_cations_1e14_per_cm2": {"Ac": 1.81, "Tl": 1.81}, "method": "Learned potentials made this structure. NEP89 quenched the two films, and PET-MAD relaxed them, and then, with every mass set to 25 u, melted the middle of the stack at 5000 K, held it at 3200 K for 4.5 ps, cooled it to 1400 K in 9 ps and then to 100 K, and relaxed it. r²SCAN at 500 eV (PAW, Γ point, dipole correction) then relaxed it for up to 12 steps, towards 0.12 eV/Å. Atoms tagged 0 stayed where the potentials put them, and those tagged 2 moved as one body. The undoped stacks' and crystalline oxides' values were calculated beforehand in the DFT code, with the same PAW files. A threshold shift is the vacuum step of a blank, which is the same stack with a layer of HfO₂, less this stack's. The blank's layer has as many cations as this one. What HSE06 adds to the blank is taken from a blank with eight. No cell was tested for whether bonds still join the silica to the hafnia.", "check_against_measurements": "At this dose the method failed its check. With La, Al and Y, mean shifts from the blank were 0.165 V off, where predicting no shift gives 0.166, though the three came out in the measured order. From the stack with no layer, which wasn't the check's zero, they were 0.05 V off. The measured values were interpolated or scaled from other doses, and the other elements and quantities are unchecked at this one. No measured shift was compared for Ac. No measured shift was compared for Tl.", "limits": "There is no silicon channel, gate metal or fixed charge, and the layer was put at the interface by hand. The potentials have no explicit long-range electrostatics. PET-MAD's energies favour large dipoles more than r²SCAN's do, so it probably exaggerates differences between layers. The slab's free faces can set its gap. The melt's height is fixed by an assumed volume for each oxide, which the added thickness mostly repeats.", "note": "This is one small glass. Its step scatters from glass to glass by 0.6 to 1.2 V, depending on the layer, so only the mean of many is a prediction. A state's shares are as the DFT code divides it among the atoms, and another division would give other shares.", "zero_of_the_shifts": "The blank only adds HfO₂ to HfO₂, which should shift nothing, yet its vacuum step lies 0.21 ± 0.05 V from that of the stack with no layer, for an unknown cause. So the zero of these shifts is unsure by about that much, and those from the blank were mostly more negative than the measured ones.", "threshold_shift_of_all_cells_V": {"mean": -0.551, "standard_error": 0.073, "cells": 127, "mean_from_the_stack_with_no_layer": -0.332}, "r2SCAN": {"vacuum_step_hafnia_less_silica_eV": -1.663, "slab_gap_eV": 3.902, "highest_filled_state_shares": {"Si": 0.02, "O": 0.56, "Hf": 0.01, "Ac": 0.02, "Tl": 0.39}, "lowest_empty_state_shares": {"Si": 0.02, "O": 0.36, "Hf": 0.11, "Ac": 0.11, "Tl": 0.4}, "threshold_shift_V": 0.325, "largest_force_left_eV_per_angstrom": 0.486, "dopants": {"Ac": {"effective_coordination_number": 4.93, "oxygen_bond_angstrom": 2.526, "share_of_its_oxygens_on_Si": 0.67, "share_of_its_oxygens_on_Hf": 0.58}, "Tl": {"effective_coordination_number": 3.7, "oxygen_bond_angstrom": 2.661, "share_of_its_oxygens_on_Si": 0.56, "share_of_its_oxygens_on_Hf": 0.67}}, "Si_O_Si_bridges": 42, "oxygens_on_one_Si": 12, "O_O_bonds": 0}, "structure_from_the_learned_potentials": {"cell_angstrom": [10.5, 10.5, 28.0], "elements": "Si O O O O Si Si O O O Si O Si O O Si Si O Si Si O O O O O O O Si O O Si O O O O O O O Si O Si Si O O Si O Si O O O O Si O O O O Si O O O Si O O Si O O Si O O Si Si Si O O O O Hf O O Hf Hf O O O O O Hf O O O O O Hf O O O Hf O O O O O O Hf O O Hf Hf Hf O O O O O Hf O O Hf Hf Hf O O Hf O O Hf O O O O Hf Hf O O Hf O Hf O Hf Hf O Hf Hf O O O O Ac Tl O Ac Tl", "tags": "11111010010010001101010101001101001111001001101010010010000111100101101111211121121112111212112221221111212212122111111222222121212211222212222211111111", "positions_angstrom": [[4.826, 5.485, 12.616], [8.57, 9.859, 12.344], [1.119, 0.358, 16.56], [10.463, 8.955, 10.806], [9.468, 5.714, 10.829], [1.683, 9.349, 5.863], [9.179, 6.763, 9.607], [3.358, 4.165, 8.459], [4.925, 0.256, 5.621], [8.284, 7.941, 10.297], [9.61, 0.079, 6.048], [5.833, 0.377, 8.088], [3.44, 2.008, 11.236], [0.012, 7.313, 8.74], [5.95, 8.423, 5.291], [5.747, 9.278, 8.357], [8.31, 1.642, 9.884], [2.091, 2.889, 11.516], [7.364, 8.308, 6.135], [6.291, 2.886, 12.101], [2.105, 6.207, 7.706], [8.842, 3.814, 12.754], [8.967, 1.576, 5.869], [9.283, 9.426, 17.155], [4.511, 8.769, 7.412], [5.31, 8.711, 9.844], [7.072, 8.589, 7.719], [4.584, 9.181, 5.818], [8.197, 10.494, 9.851], [3.208, 0.526, 11.77], [1.116, 0.447, 8.168], [4.697, 2.534, 12.056], [8.209, 4.13, 6.56], [3.106, 8.949, 5.14], [9.345, 6.327, 13.502], [2.77, 8.347, 10.704], [9.685, 1.923, 10.659], [7.089, 2.34, 10.792], [8.014, 2.541, 6.792], [8.266, 6.064, 8.46], [8.873, 9.368, 10.838], [0.682, 6.831, 7.335], [0.907, 7.991, 6.256], [0.63, 8.293, 15.617], [2.625, 0.126, 13.239], [1.533, 2.036, 8.153], [1.521, 9.376, 10.926], [8.243, 2.182, 8.363], [1.617, 5.157, 10.191], [2.145, 10.183, 7.175], [6.48, 2.259, 6.384], [0.357, 9.355, 16.766], [10.131, 0.107, 7.605], [10.202, 5.732, 6.679], [6.097, 4.543, 12.154], [7.892, 6.78, 5.966], [8.597, 5.654, 6.91], [3.987, 2.076, 7.193], [8.492, 9.428, 5.728], [0.738, 4.879, 12.658], [1.932, 4.5, 11.637], [3.931, 6.377, 9.567], [4.901, 7.0, 11.9], [5.31, 1.259, 6.825], [0.48, 10.253, 5.169], [3.739, 1.92, 9.688], [3.064, 2.584, 8.391], [1.516, 10.462, 9.687], [3.336, 5.028, 12.168], [2.675, 5.5, 9.026], [4.239, 7.652, 10.504], [9.569, 5.189, 12.377], [4.013, 8.095, 18.7], [8.274, 1.222, 16.675], [1.928, 9.414, 21.046], [10.321, 2.894, 15.14], [5.489, 1.077, 14.883], [6.664, 9.943, 15.091], [8.927, 9.414, 21.045], [2.273, 7.414, 18.929], [2.304, 4.388, 18.144], [3.678, 9.088, 22.859], [1.564, 9.541, 12.608], [4.308, 3.305, 17.929], [6.556, 8.081, 17.6], [1.924, 1.442, 20.845], [1.736, 2.235, 15.681], [0.291, 5.033, 19.188], [3.524, 5.547, 19.259], [5.427, 4.163, 21.045], [8.841, 5.062, 16.718], [8.928, 4.166, 21.048], [5.535, 6.728, 18.606], [5.583, 0.771, 16.964], [3.677, 1.395, 22.799], [0.176, 6.648, 22.809], [3.679, 0.027, 21.328], [1.63, 1.247, 13.894], [7.178, 6.646, 22.804], [1.929, 4.166, 21.043], [6.732, 1.978, 13.411], [7.147, 0.188, 19.043], [3.778, 0.5, 19.186], [5.462, 1.836, 18.676], [0.18, 3.836, 22.858], [1.788, 6.264, 17.428], [5.427, 7.942, 22.435], [0.176, 0.029, 21.329], [8.531, 3.098, 16.084], [7.176, 3.836, 22.86], [1.816, 2.409, 17.818], [0.177, 9.09, 22.858], [8.925, 1.442, 20.848], [2.318, 4.222, 16.065], [4.715, 4.145, 15.892], [0.044, 0.441, 19.281], [4.979, 5.778, 16.974], [8.804, 1.339, 18.699], [8.862, 4.64, 18.685], [8.927, 7.942, 22.435], [8.929, 6.694, 20.851], [3.679, 6.646, 22.807], [5.427, 2.691, 22.434], [5.425, 1.441, 20.848], [0.177, 1.396, 22.801], [1.893, 0.608, 18.599], [7.176, 9.088, 22.859], [1.32, 9.022, 18.12], [5.425, 6.689, 20.851], [9.658, 2.965, 17.861], [8.928, 2.691, 22.434], [1.926, 7.943, 22.438], [7.328, 2.86, 18.816], [7.149, 5.552, 19.219], [0.178, 5.281, 21.336], [5.428, 9.413, 21.043], [3.678, 5.28, 21.333], [7.178, 1.395, 22.805], [7.228, 9.811, 16.995], [7.178, 5.278, 21.333], [1.926, 6.694, 20.854], [1.928, 2.691, 22.431], [7.179, 0.029, 21.331], [3.677, 3.837, 22.858], [3.823, 2.314, 15.276], [6.468, 3.202, 15.736], [3.934, 10.373, 14.163], [0.352, 6.01, 15.307], [7.323, 7.956, 13.415], [4.766, 5.417, 14.24], [9.611, 1.543, 12.896], [4.27, 7.847, 15.49]]}, "structure_after_r2SCAN": {"cell_angstrom": [10.5, 10.5, 28.0], "elements": "Si O O O O Si Si O O O Si O Si O O Si Si O Si Si O O O O O O O Si O O Si O O O O O O O Si O Si Si O O Si O Si O O O O Si O O O O Si O O O Si O O Si O O Si O O Si Si Si O O O O Hf O O Hf Hf O O O O O Hf O O O O O Hf O O O Hf O O O O O O Hf O O Hf Hf Hf O O O O O Hf O O Hf Hf Hf O O Hf O O Hf O O O O Hf Hf O O Hf O Hf O Hf Hf O Hf Hf O O O O Ac Tl O Ac Tl", "tags": "11111010010010001101010101001101001111001001101010010010000111100101101111211121121112111212112221221111212212122111111222222121212211222212222211111111", "positions_angstrom": [[4.808, 5.66, 12.451], [8.527, 9.894, 12.355], [1.279, 1.059, 16.418], [10.488, 9.012, 10.894], [9.344, 5.694, 10.86], [1.683, 9.349, 5.863], [9.17, 6.767, 9.616], [3.358, 4.165, 8.459], [4.925, 0.256, 5.621], [8.324, 7.994, 10.283], [9.61, 0.079, 6.048], [5.833, 0.377, 8.088], [3.376, 2.08, 11.224], [0.012, 7.313, 8.74], [5.95, 8.423, 5.291], [5.747, 9.278, 8.357], [8.278, 1.705, 9.907], [2.083, 3.021, 11.482], [7.364, 8.308, 6.135], [6.205, 3.007, 11.944], [2.105, 6.207, 7.706], [8.792, 4.116, 13.217], [8.967, 1.576, 5.869], [9.426, 10.495, 17.256], [4.511, 8.769, 7.412], [5.289, 8.797, 9.837], [7.072, 8.589, 7.719], [4.584, 9.181, 5.818], [8.251, 10.557, 9.873], [3.033, 0.602, 11.714], [1.116, 0.447, 8.168], [4.648, 2.491, 12.111], [8.209, 4.13, 6.56], [3.106, 8.949, 5.14], [9.371, 6.672, 13.393], [2.753, 8.436, 10.741], [9.532, 2.079, 10.846], [6.953, 2.429, 10.642], [8.014, 2.541, 6.792], [8.266, 6.064, 8.46], [8.899, 9.414, 10.859], [0.682, 6.831, 7.335], [0.907, 7.991, 6.256], [0.379, 9.084, 15.559], [2.529, 0.332, 13.259], [1.533, 2.036, 8.153], [1.53, 9.485, 10.995], [8.243, 2.182, 8.363], [1.577, 5.224, 10.156], [2.145, 10.183, 7.175], [6.48, 2.259, 6.384], [0.424, 10.146, 16.713], [10.131, 0.107, 7.605], [10.202, 5.732, 6.679], [5.969, 4.635, 11.91], [7.892, 6.78, 5.966], [8.597, 5.654, 6.91], [3.987, 2.076, 7.193], [8.492, 9.428, 5.728], [0.696, 5.061, 12.602], [1.883, 4.622, 11.622], [3.894, 6.442, 9.547], [4.922, 7.15, 11.788], [5.31, 1.259, 6.825], [0.48, 10.253, 5.169], [3.755, 1.958, 9.699], [3.064, 2.584, 8.391], [1.477, 10.504, 9.697], [3.291, 5.174, 12.142], [2.675, 5.5, 9.026], [4.196, 7.749, 10.444], [9.531, 5.377, 12.464], [4.267, 8.857, 18.292], [8.444, 1.983, 16.156], [2.164, 10.259, 20.75], [10.658, 3.56, 14.914], [5.452, 1.479, 14.639], [6.729, 10.43, 14.884], [9.163, 10.259, 20.748], [2.546, 8.175, 18.608], [2.486, 5.124, 17.885], [3.915, 9.933, 22.562], [1.561, 9.615, 12.721], [4.486, 4.01, 17.729], [6.865, 8.78, 17.361], [2.16, 2.286, 20.548], [1.898, 2.87, 15.46], [0.509, 5.73, 18.863], [3.754, 6.324, 18.964], [5.664, 5.007, 20.748], [9.093, 5.784, 16.36], [9.164, 5.011, 20.752], [5.779, 7.441, 18.299], [5.738, 1.448, 16.694], [3.913, 2.24, 22.502], [0.413, 7.492, 22.513], [3.915, 0.872, 21.032], [1.596, 1.528, 13.826], [7.414, 7.491, 22.508], [2.165, 5.011, 20.747], [6.801, 2.262, 13.274], [7.318, 1.011, 18.756], [4.028, 1.258, 18.928], [5.739, 2.58, 18.421], [0.416, 4.681, 22.561], [2.051, 7.031, 17.118], [5.663, 8.786, 22.138], [0.413, 0.874, 21.033], [8.72, 3.892, 15.556], [7.412, 4.681, 22.563], [2.005, 3.142, 17.576], [0.413, 9.934, 22.561], [9.161, 2.287, 20.551], [2.534, 4.89, 15.849], [4.91, 4.704, 15.733], [0.302, 1.309, 19.032], [5.248, 6.444, 16.69], [9.071, 2.008, 18.241], [9.064, 5.295, 18.324], [9.163, 8.787, 22.139], [9.165, 7.538, 20.554], [3.915, 7.491, 22.51], [5.663, 3.535, 22.138], [5.661, 2.286, 20.552], [0.413, 2.241, 22.504], [2.142, 1.371, 18.379], [7.412, 9.932, 22.562], [1.448, 9.741, 17.968], [5.661, 7.534, 20.554], [9.831, 3.657, 17.455], [9.164, 3.536, 22.137], [2.163, 8.788, 22.142], [7.546, 3.61, 18.451], [7.398, 6.302, 18.923], [0.414, 6.126, 21.039], [5.665, 10.257, 20.746], [3.915, 6.124, 21.037], [7.414, 2.24, 22.509], [7.336, 10.553, 16.754], [7.414, 6.123, 21.036], [2.162, 7.538, 20.557], [2.164, 3.536, 22.134], [7.415, 0.874, 21.035], [3.914, 4.682, 22.562], [3.967, 2.895, 15.01], [6.681, 3.977, 15.466], [3.888, 10.724, 14.141], [0.615, 6.763, 15.062], [7.264, 8.13, 13.494], [4.879, 5.815, 14.039], [9.444, 1.617, 13.098], [4.345, 8.231, 15.17]]}, "run_times": ["melt and quench of 2 cells with the learned potential PET-MAD, 64 runs (152 atoms): 2,760 to 8,044 s each on 4 vCPUs (AMD EPYC).", "r²SCAN relaxation, 127 runs (152 atoms): 263 to 1,882 s each on 16 vCPUs (AMD EPYC, Intel Xeon).", "HSE06 single point, 4 runs (152 atoms): 665 to 1,235 s each on 16 vCPUs (AMD EPYC, Intel Xeon)."]}